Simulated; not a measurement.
{"formula": "Sr4Bi2O", "space_group": "P2_1/m", "property": "Seebeck coefficient against doping and temperature", "of": {"carriers": "electrons"}, "method": {"name": "Boltzmann equation at a constant relaxation time, on HSE06's bands with spin–orbit coupling, as our own script fitted them to its levels and r²SCAN's", "program": "The DFT code and BoltzTraP2 26.3.1", "known_error": "In our tests on 16 doped crystals with gaps under 1 eV in r²SCAN, it missed 66 measured coefficients by 20 μV/K in the median, and nine in ten by under 70. Our checks add no k-points between the lines that a note describes, so a value can occasionally be off by several times what they show, above all where many bands cross near an edge, as in a supercell."}, "notes": ["The undoped values hang on the gap, and the coefficient above all on the assumption that electrons and holes have the same relaxation time. At 300 K they hold only for a perfect crystal, since a real one's defects can outnumber so few carriers.", "Each mass is that of one parabolic band with as many electrons and the same conductivity or Seebeck coefficient. Those are of the electrons alone, and count the undoped crystal's own among them.", "The values without an axis are for grains of all orientations side by side. In so low a symmetry the axes are the conductivity's principal ones, which are found anew at each doping and temperature.", "While one sign of carrier conducts, the coefficient depends on how the relaxation time changes with energy, and not on its length. The second set of values has scattering in proportion to the density of states, which in doped crystals missed measurements by more, nearly always falling short, and sometimes had the wrong sign.", "Doping only moves the Fermi level in the static crystal's bands, which is crude at 10²¹ per cm³. Phonon drag and polarons are left out, and whether the crystal can be so doped or so heated isn't calculated.", "The remaining notes are on the crystal's structure and ground state.", "The ground state's two gaps alone don't show whether spin–orbit coupling has inverted the bands.", "Without spin–orbit coupling, the gap in r²SCAN+rVV10 of a compound of Pb, Bi or Po can be far wider than the real one, as it is in PbTe and Bi₂Te₃.", "With spin–orbit coupling a gap in r²SCAN+rVV10 is usually too narrow, unless the bands are inverted, so it needn't be nearer the real one than the gap without."], "caution": "Some of these results are doubtful; see the notes after them.", "values": {"net_doping_per_cm3": [1e+18, 1e+19, 1e+20, 1e+21], "seebeck_coefficient_microvolt_per_K": {"300 K": [-152, -59, -29, null], "600 K": [-153, -119, -62, null], "900 K": [-111, -148, -99, null]}, "seebeck_coefficient_with_scattering_by_density_of_states_microvolt_per_K": {"300 K": [null, -1, 7, null], "600 K": [-119, -26, 16, null], "900 K": [-96, -56, 17, null]}, "seebeck_coefficient_by_axis_microvolt_per_K": {"best conducting": {"300 K": [-152, -65, -34, null], "600 K": [-175, -129, -73, null], "900 K": [-157, -174, -119, null]}, "second": {"300 K": [-156, -59, -27, null], "600 K": [-184, -119, -51, null], "900 K": [-153, -154, -76, null]}, "third": {"300 K": [-144, -47, -21, null], "600 K": [-63, -94, -50, null], "900 K": [34, -70, -84, null]}}, "conductivity_over_relaxation_time_1e18_per_ohm_m_s": {"300 K": [0.36, 2.2, 10, null], "600 K": [0.48, 1.9, 9.4, null], "900 K": [1.1, 1.9, 8.3, null]}, "conductivity_over_relaxation_time_by_axis_1e18_per_ohm_m_s": {"best conducting": {"300 K": [0.43, 2.7, 15, null], "600 K": [0.57, 2.5, 14, null], "900 K": [1.4, 2.5, 13, null]}, "second": {"300 K": [0.42, 2.6, 12, null], "600 K": [0.55, 2.3, 11, null], "900 K": [1.2, 2.2, 9.1, null]}, "third": {"300 K": [0.23, 1.2, 3.5, null], "600 K": [0.33, 1.0, 3.4, null], "900 K": [0.79, 1.0, 3.1, null]}}, "undoped_seebeck_coefficient_microvolt_per_K": {"300 K": -149, "600 K": -112, "900 K": -99}, "undoped_seebeck_coefficient_with_scattering_by_density_of_states_microvolt_per_K": {"300 K": -254, "600 K": -141, "900 K": -100}, "undoped_seebeck_coefficient_by_axis_microvolt_per_K": {"best conducting": {"300 K": null, "600 K": -113, "900 K": -145}, "second": {"300 K": -213, "600 K": -171, "900 K": -148}, "third": {"300 K": null, "600 K": -24, "900 K": 48}}, "undoped_conductivity_over_relaxation_time_1e18_per_ohm_m_s": {"300 K": 0.034, "600 K": 0.37, "900 K": 1.1}, "undoped_conductivity_over_relaxation_time_by_axis_1e18_per_ohm_m_s": {"best conducting": {"300 K": 0.041, "600 K": 0.43, "900 K": 1.3}, "second": {"300 K": 0.037, "600 K": 0.4, "900 K": 1.1}, "third": {"300 K": 0.024, "600 K": 0.28, "900 K": 0.78}}, "undoped_carriers_of_each_sign_per_cm3": {"300 K": 6.3e+16, "600 K": 1.1e+18, "900 K": 4.9e+18}, "fermi_level_above_the_conduction_band_bottom_eV": {"300 K": [0.05, 0.19, 0.46, null], "600 K": [0.02, 0.16, 0.44, null], "900 K": [0.05, 0.13, 0.39, null]}, "conductivity_mass_in_electron_masses": {"300 K": [0.079, 0.13, 0.28, null], "600 K": [0.11, 0.15, 0.3, null], "900 K": [0.16, 0.18, 0.34, null]}, "seebeck_mass_in_electron_masses": {"300 K": [0.062, 0.093, 0.21, null], "600 K": [0.081, 0.11, 0.23, null], "900 K": [0.12, 0.13, 0.26, null]}, "highest_power_factor_over_relaxation_time_1e10_W_per_m_K2_s": {"300 K": null, "600 K": 4.0, "900 K": 10}, "doping_at_that_power_factor_per_cm3": {"300 K": null, "600 K": 2e+20, "900 K": 2e+20}, "seebeck_coefficient_at_that_power_factor_microvolt_per_K": {"300 K": null, "600 K": -58, "900 K": -89}, "with_a_coefficient_of_at_least_100_microvolt_per_K": {"highest_power_factor_over_relaxation_time_1e10_W_per_m_K2_s": {"300 K": 0.84, "600 K": 2.9, "900 K": 8.0}, "doping_at_that_power_factor_per_cm3": {"300 K": 2e+18, "600 K": 2e+19, "900 K": 9e+19}, "seebeck_coefficient_at_that_power_factor_microvolt_per_K": {"300 K": -124, "600 K": -101, "900 K": -100}}, "gap_of_these_bands_eV": 0.14}, "structure": {"cell": {"a": 7, "b": 7.338, "c": 9.875, "beta": 110.8}, "sites": [["Sr", "2e", 0.0744, 0.25, 0.3461], ["Sr", "2e", 0.1292, 0.25, 0.953], ["Sr", "4f", 0.4925, 0.5085, 0.7327], ["Bi", "2e", 0.6936, 0.25, 0.0342], ["Bi", "2e", 0.8046, 0.25, 0.5829], ["O", "2e", 0.2852, 0.25, 0.2097]], "relaxed_in": "r²SCAN+rVV10", "starting_structure": "a calculated one from the Alexandria database"}, "ground_state": {"method": "r²SCAN+rVV10", "program": "dft", "energy_above_hull_meV_per_atom": 85, "magnetic_order": "none"}, "notes_on_the_results": {"notes": ["The bands are r²SCAN's, corrected by a fit to HSE06's own levels at 36 k-points. Near the edges the fit misses a point that is left out of it by about 6 meV, on average.", "The bands have a gap of 0.14 eV, against a gap of 0.17 eV in r²SCAN with spin–orbit coupling. A narrow gap or an overlap can change much with the method, and these results with it. HSE06 was made self-consistent on a thin k-mesh, which can widen a narrow gap by about 0.05 eV.", "Within 0.3 eV of their bottom, the conduction bands have minima at Γ (one valley).", "The sums count the calculated bands' states within 1.2 eV of the band edges, with BoltzTraP2's limit on the Fermi function's argument (fd._FD_XMAX) set to 60. For the second set, our script finds the mean squared velocity at each energy in bins of 0.005 meV, on up to eight randomly shifted k-meshes.", "BoltzTraP2 interpolated the bands from 481 k-points that symmetry leaves distinct, and misses further points near the edges by about 1 meV. The crystal's lattice planes lie up to 9.2 Å apart, so each k-point near a band edge was put on a line of 12 across the zone, at right angles to those planes. As a check, the sums were repeated with lines of half as many, and with a Fourier series that is smoother from one line to the next, and on a coarser mesh of the interpolated bands, each time with other random shifts. That changes the given tables of Seebeck coefficients and conductivities by 5% or less, with a coefficient's size taken as at least 86 μV/K and at most 500. Any that it changes by over 5%, or doesn't give, is null, as is an axis's coefficient wherever its conductivity is. So is any mass or power factor that rests on one, or itself changes by over 10%, or whose best doping isn't settled.", "The undoped crystal's own electrons and holes change the coefficient by 10 μV/K or more up to 10¹⁸ per cm³ at 600 K and up to 10¹⁹ at 900 K, and the second set's often at heavier doping and lower temperature too. Those values hang on the gap, and on giving electrons and holes the same relaxation time.", "A Seebeck coefficient is also null where the Fermi level would lie over 0.5 eV beyond the gap, which wasn't calculated.", "The highest power factor is sought among the dopings of 10¹⁷ to 10²¹ per cm³ that give the coefficient the carriers' own sign, and leave the Fermi level within 0.5 eV of the gap. At 600 and 900 K it is still rising at one of those limits. At 600 and 900 K its coefficient is under 100 μV/K in size, so the carriers' own conduction of heat would leave a poor thermoelectric.", "The remaining notes are on the crystal's structure and ground state.", "The crystal lies 85 meV per atom above another structure of this formula, one from the Materials Project in space group I4mm."]}, "run_times": {"this_property": ["r²SCAN single point (14 atoms, 24 k-points): 15 s on 4 vCPUs (AMD EPYC).", "r²SCAN single point (14 atoms, 90 k-points): 16 s on 16 vCPUs (AMD EPYC).", "r²SCAN single point with band energies (14 atoms, 60 k-points, bands at 101 k-points): 22 s on 16 vCPUs (AMD EPYC).", "r²SCAN single point with band energies (14 atoms, 60 k-points, bands at 5 k-points): 24 s on 4 vCPUs (AMD EPYC).", "r²SCAN+SOC single point with band energies, 6 runs (14 atoms, 54 k-points): from 12 s (bands at 4 k-points) to 65 s (bands at 48 k-points) on 16 vCPUs, summing to 3.6 min.", "Gaussian-process model of a hybrid's correction to the bands, 3 runs: 1 s each on 4 vCPUs (AMD EPYC), summing to 3 s.", "HSE06+SOC single point with band energies, 3 runs (14 atoms, 12 k-points, light settings): from 72 s (bands at 9 k-points) to 1.7 min (bands at 12 k-points) on 32 vCPUs (Intel Xeon), summing to 4.4 min.", "r²SCAN+SOC single point with band energies, 4 runs (14 atoms, 54 k-points, bands at 93 k-points): 59 s to 4.0 min each on 16 vCPUs (Intel Xeon), summing to 8.9 min.", "BoltzTraP2, band interpolation and Boltzmann transport, 4 runs (14 atoms, 6 bands): from 13 s to 24 s (both of those: 481 irreducible k-points) on 4 vCPUs (AMD EPYC), summing to 81 s.", "BoltzTraP2, band interpolation and search for valleys (14 atoms, 6 bands, 115 irreducible k-points): 7 s on 4 vCPUs (AMD EPYC).", "Together these used 6.0 vCPU-hours."]}}